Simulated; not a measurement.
{"series": "Ions by the loss of OiPr from B(OiPr)X2, in the gas", "what_changes": "the ligand X", "about": "These values are gathered from the members' own records, and the series may have further members that aren't given here. A pair of members is compared in the methods that have both. The methods disagree on it if two put it in opposite orders, each by more than any stated margin, and it's otherwise too close to tell if one is within that margin. Signs are counted likewise. A percentage is null where the mean size is within the margin. Agreement between methods doesn't show that they're right.", "quantities": [{"quantity": "the threshold at 0 K of dissociative attachment, with the electron on what is lost, in eV", "methods_and_checks": ["A threshold is the least energy that an electron has to bring for the parts at rest, with no barrier or resonance calculated, and a negative one means that the step gives out energy. Single points in PySCF, in a triple-zeta basis with diffuse functions (quadruple zeta for CCSD(T)), on ωB97X-D3(BJ) structures, with a shared spin–orbit shift and, unless the value is vertical, zero-point energy. A member may never have been made. Each ion has the lowest form that any start reached. Other isomers weren't searched for, and may lie lower. Thresholds of attachment aren't checked against measurements."], "members": [{"member": "e⁻ + BH2(OiPr) → BH2 + OiPr⁻ (X = H)", "ωB97M-V": 4.37, "PBE0-D3(BJ)": 4.25, "r²SCAN-D4": 4.08, "B2GP-PLYP-D3(BJ)": 4.26, "CCSD(T)": 4.28}, {"member": "e⁻ + BMe2(OiPr) → BMe2 + OiPr⁻ (X = Me)", "ωB97M-V": 4.21, "PBE0-D3(BJ)": 4.03, "r²SCAN-D4": 3.87, "B2GP-PLYP-D3(BJ)": 4.11, "CCSD(T)": 4.15}, {"member": "e⁻ + BCl2(OiPr) → BCl2 + OiPr⁻ (X = Cl)", "ωB97M-V": 4.24, "PBE0-D3(BJ)": 4.05, "r²SCAN-D4": 3.87, "B2GP-PLYP-D3(BJ)": 4.13, "CCSD(T)": 4.14}], "agreement": {"margin": 0.05, "all methods": {"on_each_member's_sign": {"agree": 3, "disagree": 0}, "on_each_pair's_order": {"agree": 2, "disagree": 0, "too_close_to_tell": 1}}, "PBE0-D3(BJ) against ωB97M-V": {"on_each_member's_sign": {"agree": 3, "disagree": 0}, "on_each_pair's_order": {"agree": 2, "disagree": 0, "too_close_to_tell": 1}, "mean_difference": -0.163, "mean_absolute_difference_as_percent_of_the_mean_size": 3.8, "mean_absolute_difference_in_changes_between_members_as_percent_of_their_mean_size": 43.8}, "r²SCAN-D4 against ωB97M-V": {"on_each_member's_sign": {"agree": 3, "disagree": 0}, "on_each_pair's_order": {"agree": 2, "disagree": 0, "too_close_to_tell": 1}, "mean_difference": -0.333, "mean_absolute_difference_as_percent_of_the_mean_size": 7.8, "mean_absolute_difference_in_changes_between_members_as_percent_of_their_mean_size": 50.0}, "B2GP-PLYP-D3(BJ) against ωB97M-V": {"on_each_member's_sign": {"agree": 3, "disagree": 0}, "on_each_pair's_order": {"agree": 2, "disagree": 0, "too_close_to_tell": 1}, "mean_difference": -0.107, "mean_absolute_difference_as_percent_of_the_mean_size": 2.5, "mean_absolute_difference_in_changes_between_members_as_percent_of_their_mean_size": 6.3}, "CCSD(T) against ωB97M-V": {"on_each_member's_sign": {"agree": 3, "disagree": 0}, "on_each_pair's_order": {"agree": 2, "disagree": 0, "too_close_to_tell": 1}, "mean_difference": -0.0833, "mean_absolute_difference_as_percent_of_the_mean_size": 2.0, "mean_absolute_difference_in_changes_between_members_as_percent_of_their_mean_size": 25.0}}}, {"quantity": "the threshold at 0 K of dissociative ionisation, in eV", "methods_and_checks": ["A threshold is the least energy that an electron has to bring for the parts at rest, with no barrier or resonance calculated, and a negative one means that the step gives out energy. Single points in PySCF, in a triple-zeta basis with diffuse functions (quadruple zeta for CCSD(T)), on ωB97X-D3(BJ) structures, with a shared spin–orbit shift and, unless the value is vertical, zero-point energy. A member may never have been made. Each ion has the lowest form that any start reached. Other isomers weren't searched for, and may lie lower. The check that follows covers only the members that are marked as within it. On 16 measured thresholds of dissociative ionisation (of halomethanes, three hydrides and three carbonyls), ωB97M-V is off by a mean of 0.25 eV (2.1%), which passes the limit of 3% that was set beforehand, as do its trends."], "members": [{"member": "e⁻ + BH2(OiPr) → BH2⁺ + OiPr + 2 e⁻ (X = H)", "ωB97M-V": 14.25, "PBE0-D3(BJ)": 14.3, "r²SCAN-D4": 14.3, "B2GP-PLYP-D3(BJ)": 14.25, "CCSD(T)": 14.32}, {"member": "e⁻ + BMe2(OiPr) → BMe2⁺ + OiPr + 2 e⁻ (X = Me)", "ωB97M-V": 11.8, "PBE0-D3(BJ)": 11.74, "r²SCAN-D4": 11.65, "B2GP-PLYP-D3(BJ)": 11.88, "CCSD(T)": 12.05}, {"member": "e⁻ + BCl2(OiPr) → BCl2⁺ + OiPr + 2 e⁻ (X = Cl)", "ωB97M-V": 13.16, "PBE0-D3(BJ)": 13.12, "r²SCAN-D4": 13.02, "B2GP-PLYP-D3(BJ)": 13.21, "CCSD(T)": 13.31}], "agreement": {"margin": 0.05, "all methods": {"on_each_member's_sign": {"agree": 3, "disagree": 0}, "on_each_pair's_order": {"agree": 3, "disagree": 0}}, "PBE0-D3(BJ) against ωB97M-V": {"on_each_member's_sign": {"agree": 3, "disagree": 0}, "on_each_pair's_order": {"agree": 3, "disagree": 0}, "mean_difference": -0.0167, "mean_absolute_difference_as_percent_of_the_mean_size": 0.4, "mean_absolute_difference_in_changes_between_members_as_percent_of_their_mean_size": 4.5}, "r²SCAN-D4 against ωB97M-V": {"on_each_member's_sign": {"agree": 3, "disagree": 0}, "on_each_pair's_order": {"agree": 3, "disagree": 0}, "mean_difference": -0.08, "mean_absolute_difference_as_percent_of_the_mean_size": 0.9, "mean_absolute_difference_in_changes_between_members_as_percent_of_their_mean_size": 8.2}, "B2GP-PLYP-D3(BJ) against ωB97M-V": {"on_each_member's_sign": {"agree": 3, "disagree": 0}, "on_each_pair's_order": {"agree": 3, "disagree": 0}, "mean_difference": 0.0433, "mean_absolute_difference_as_percent_of_the_mean_size": 0.3, "mean_absolute_difference_in_changes_between_members_as_percent_of_their_mean_size": 3.3}, "CCSD(T) against ωB97M-V": {"on_each_member's_sign": {"agree": 3, "disagree": 0}, "on_each_pair's_order": {"agree": 3, "disagree": 0}, "mean_difference": 0.157, "mean_absolute_difference_as_percent_of_the_mean_size": 1.2, "mean_absolute_difference_in_changes_between_members_as_percent_of_their_mean_size": 7.3}}}, {"quantity": "the threshold at 0 K of dissociative attachment, with the electron on what remains, in eV", "methods_and_checks": ["A threshold is the least energy that an electron has to bring for the parts at rest, with no barrier or resonance calculated, and a negative one means that the step gives out energy. Single points in PySCF, in a triple-zeta basis with diffuse functions (quadruple zeta for CCSD(T)), on ωB97X-D3(BJ) structures, with a shared spin–orbit shift and, unless the value is vertical, zero-point energy. A member may never have been made. Each ion has the lowest form that any start reached. Other isomers weren't searched for, and may lie lower. Thresholds of attachment aren't checked against measurements."], "members": [{"member": "e⁻ + BH2(OiPr) → BH2⁻ + OiPr (X = H)", "note": "The singlet of BH2⁻ lies too close to its triplet to be sure of its spin.", "ωB97M-V": 5.82, "PBE0-D3(BJ)": 5.47, "r²SCAN-D4": 5.27, "B2GP-PLYP-D3(BJ)": 5.89, "CCSD(T)": 5.85}, {"member": "e⁻ + BMe2(OiPr) → BMe2⁻ + OiPr (X = Me)", "ωB97M-V": 5.88, "PBE0-D3(BJ)": 5.77, "r²SCAN-D4": 5.69, "B2GP-PLYP-D3(BJ)": 5.93, "CCSD(T)": 5.82}, {"member": "e⁻ + BCl2(OiPr) → BCl2⁻ + OiPr (X = Cl)", "ωB97M-V": 4.53, "PBE0-D3(BJ)": 4.51, "r²SCAN-D4": 4.45, "B2GP-PLYP-D3(BJ)": 4.68, "CCSD(T)": 4.53}], "agreement": {"margin": 0.05, "all methods": {"on_each_member's_sign": {"agree": 3, "disagree": 0}, "on_each_pair's_order": {"agree": 2, "disagree": 0, "too_close_to_tell": 1}}, "PBE0-D3(BJ) against ωB97M-V": {"on_each_member's_sign": {"agree": 3, "disagree": 0}, "on_each_pair's_order": {"agree": 3, "disagree": 0}, "mean_difference": -0.16, "mean_absolute_difference_as_percent_of_the_mean_size": 3.0, "mean_absolute_difference_in_changes_between_members_as_percent_of_their_mean_size": 24.4}, "r²SCAN-D4 against ωB97M-V": {"on_each_member's_sign": {"agree": 3, "disagree": 0}, "on_each_pair's_order": {"agree": 3, "disagree": 0}, "mean_difference": -0.273, "mean_absolute_difference_as_percent_of_the_mean_size": 5.1, "mean_absolute_difference_in_changes_between_members_as_percent_of_their_mean_size": 34.8}, "B2GP-PLYP-D3(BJ) against ωB97M-V": {"on_each_member's_sign": {"agree": 3, "disagree": 0}, "on_each_pair's_order": {"agree": 2, "disagree": 0, "too_close_to_tell": 1}, "mean_difference": 0.09, "mean_absolute_difference_as_percent_of_the_mean_size": 1.7, "mean_absolute_difference_in_changes_between_members_as_percent_of_their_mean_size": 7.4}, "CCSD(T) against ωB97M-V": {"on_each_member's_sign": {"agree": 3, "disagree": 0}, "on_each_pair's_order": {"agree": 2, "disagree": 0, "too_close_to_tell": 1}, "mean_difference": -0.01, "mean_absolute_difference_as_percent_of_the_mean_size": 0.6, "mean_absolute_difference_in_changes_between_members_as_percent_of_their_mean_size": 6.7}}}]}